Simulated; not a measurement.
{"formula": "MnCl6F2", "space_group": "C2/m", "property": "orbital make-up of the electronic states", "method": {"name": "r²SCAN+rVV10, with Löwdin's projections of the states", "program": "our DFT code", "known_error": "In our tests on 61 crystals, our DFT code and VASP agreed within 0.05 eV on a centre and 1 point on a share nine times in ten, but another choice of orbitals often changes a share by 10 to 60% of itself, and typically moves a centre by 0.1 eV, or by 0.3 for an early metal's d and 0.7 for a metal's p."}, "notes": ["Our DFT code projects the states on free atoms' orbitals, made orthogonal by Löwdin's method, and our own script averages over energy, so counts and shares are approximate.", "A shell's centre is the mean energy of the middle 80% of its filled states, over all its element's atoms, and its marks are the means around their 10% and 90% points. Its count includes its share of the bonds, so a formally empty shell has one too.", "What a shell has below the lowest energy that is counted, as in the 2s bands of N, O and F, is left out, so its count can be short.", "Energies are from the Fermi level, and states are counted down to −12 eV. A shell may have gaps between its marks, so its centre is a mean and needn't be a level. Weight in a distant band can pull a mark far out, and the centre too.", "Densities of states are of both spins, and are converged to about 5%, except beside narrow peaks and in dips. Those at the Fermi level are averaged over about 0.1 eV, so beside a steep edge they take in its tail.", "The rest of the states lies in shells that aren't named, such as most elements' outer s, or in no orbital, as between the atoms. Most metals' empty p shells aren't projected on, so their neighbours' counts and shares take in part of that weight.", "The remaining notes are on the crystal's structure and ground state.", "Without a U, r²SCAN+rVV10 can turn an insulating oxide or halide with moments into a metal.", "r²SCAN+rVV10 can give a metal moments that are too large, or that the real one lacks, and can choose the wrong order."], "caution": "The crystal's structure or ground state is in some doubt; see the notes after the results.", "structure": {"cell": {"a": 8.298, "b": 15.589, "c": 3.197, "beta": 111.04}, "sites": [["Mn", "2a", 0, 0, 0], ["Cl", "4g", 0, 0.1456, 0], ["Cl", "8j", 0.1296, 0.3469, 0.6268], ["F", "4i", 0.1568, 0, 0.7086]], "relaxed_in": "r²SCAN+rVV10", "starting_structure": "a calculated one from the Alexandria database"}, "values": {"filled_shells": {"Mn 3d": {"electrons_per_atom": 4.9, "centre_eV": -3.13, "lower_mark_eV": -5.6, "upper_mark_eV": -0.8}, "Cl 3p": {"electrons_per_atom": 4.9, "centre_eV": -2.63, "lower_mark_eV": -5.5, "upper_mark_eV": -0.7}, "F 2p": {"electrons_per_atom": 5.6, "centre_eV": -4.19, "lower_mark_eV": -5.7, "upper_mark_eV": -2.1}}, "states_at_the_fermi_level_per_eV_per_atom": 0.39, "mean_states_per_eV_per_atom_in_ranges_from_the_fermi_level": {"−1.5 to 0 eV": 0.78, "−0.3 to 0 eV": 0.41, "0 to 0.3 eV": 0.33, "0 to 1.5 eV": 0.078}, "shares_at_the_fermi_level_percent": {"Cl 3p": 70, "Mn 3d": 19, "F 2p": 10, "the rest": 1}, "states_at_the_fermi_level_per_eV_per_atom_of_its_element": {"Mn 3d": 0.66, "Cl 3p": 0.41, "F 2p": 0.17}}, "ground_state": {"method": "r²SCAN+rVV10", "program": "our DFT code", "energy_above_hull_meV_per_atom": 106, "magnetic_order": "ferromagnetic", "kind_of_order_is_decided_in_this_method": false}, "notes_on_the_results": {"notes": ["Within 1.5 eV of the Fermi level the density of states, per eV and atom and averaged over about 0.1 eV, is highest (1.33) at −0.75 eV. It stays above half of that from −2.48 to −0.58 eV, which reaches beyond those 1.5 eV. Unaveraged, it is under 0.002, as in a gap or a very light band, from about +0.48 to +1.48 eV.", "The remaining notes are on the crystal's structure and ground state.", "The crystal's relaxation began in space group P-1 with 9 atoms in the primitive cell, and ended within 0.03 Å of the higher symmetry of space group C2/m.", "The magnetic order is undecided, since the lowest states are too close to rank with confidence."]}, "run_times": {"this_property": ["Our DFT code, r²SCAN+rVV10 single point with density of states, 2 runs (9 atoms, 1,890-point k-mesh for the density of states, spin-polarised): 2.8 min (275 k-points) and 4.1 min (952 k-points) on 16 vCPUs (Intel Xeon)."]}}